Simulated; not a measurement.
{"formula": "ThTa4O12", "space_group": "I4/mmm", "property": "relaxed structure and formation energy", "method": {"name": "r²SCAN", "program": "our DFT code", "known_error": "On oxides and halides in our tests, it missed measured formation enthalpies by 0.07 eV per atom and volumes by 1% on average. Its competing phases and elements may have used any of our builds. Put on one zero, their energies agreed within 0.13 meV per atom in nine of ten, but about one magnetic run in fifty ended in another state."}, "notes": ["A learned potential took the relaxation's first steps, and DFT finished it. No distortion of lower symmetry was looked for, except any that an order of spins or orbitals brings, so the crystal may be unstable against one.", "The values with spin–orbit coupling rest on a further run, with no atom moved. All the others leave it out. In our tests on ThN and ThTe, the coupling raised the formation energy by 0.01 eV per atom in our DFT code, but by 0.06 and 0.03 in VASP.", "The hull is built from a list of measured and predicted phases of these elements, in the same method. Most of those were relaxed by a learned potential and then loosely by DFT, which in a few left the potential's cell as it was.", "In our tests the cohesive energies of 22 transition metals missed by 0.4 eV per atom on average, and a compound carries its elements' errors in proportion.", "In our tests the cohesive energies of Th to Cm missed by up to 1 eV per atom.", "A label such as O1 counts that element's sites, in the structure's order.", "The formation energy is relative to fcc Th, bcc Ta and O₂ molecules.", "Our list of phases has no other structure of this formula, so none was compared.", "Thorium has no stable isotope, so this crystal is radioactive.", "The gap in r²SCAN is typically 20 to 30% too narrow, by our tests."], "structure": {"cell": {"a": 7.86, "c": 7.753}, "sites": [["Th", "2a", 0, 0, 0], ["Ta", "8f", 0.25, 0.25, 0.25], ["O", "8h", 0.2692, 0.2692, 0], ["O", "16n", 0, 0.2386, 0.2097]], "relaxed_in": "r²SCAN", "before_relaxation": {"source": "a calculated one from the Alexandria database", "space_group": "I4/mmm", "cell": {"a": 7.923, "c": 7.801}, "sites": [["Th", "2a", 0, 0, 0], ["Ta", "8f", 0.25, 0.25, 0.25], ["O", "8h", 0.271, 0.271, 0], ["O", "16n", 0, 0.2385, 0.2081]]}}, "values": {"formation_energy_eV_per_atom": -3.239, "energy_above_hull_meV_per_atom": 57, "cohesive_energy_eV_per_atom": 7.47, "band_gap_eV": 2.48, "gap_is_direct": false, "least_direct_gap_eV": 2.64, "density_g_per_cm3": 7.96, "volume_Å3_per_atom": 14.09, "magnetic_order": "none", "formation_energy_with_spin_orbit_eV_per_atom": -3.235, "band_gap_with_spin_orbit_eV": 2.48, "least_direct_gap_with_spin_orbit_eV": 2.58, "dimensions_of_bonding": 3, "is_polar": false, "nearest_neighbours_Å": {"Ta–O": 1.95, "Th–O": 2.48}, "neighbours": {"Th": "12 O (8 at 2.48 and 4 at 2.99 Å) [distorted ThO₁₂ cuboctahedron]", "Ta": "6 O (2 at 1.95 and 4 at 1.99 Å) [TaO₆ octahedron, angles 83 to 97°]", "O1": "2 Ta at 1.95 Å (167° apart) and 1 Th at 2.99 Å", "O2": "2 Ta at 1.99 Å (161° apart) and 1 Th at 2.48 Å"}, "shortest_distances_of_other_pairs_Å": {"Th–Ta": 3.39, "Ta–Ta": 3.88}, "lowest_mixture_of_other_formulas": [{"formula": "ThTa2O7", "space_group": "C2/m", "share_of_atoms": 0.588, "formation_energy_eV_per_atom": -3.439, "structure_is_from": "the Materials Project"}, {"formula": "Ta2O5", "space_group": "C2/c", "share_of_atoms": 0.412, "formation_energy_eV_per_atom": -3.09, "structure_is_by_analogy": true}], "energy_above_that_mixture_meV_per_atom": 57}, "notes_on_the_results": {"notes": ["Through its 12 O, Th shares faces with 8 Ta. Through its 6 O, Ta shares faces with 2 Th, and corners with 6 Ta (Ta–O–Ta 161 to 167°).", "No moments survive from a start with parallel spins.", "The band gap is indirect, from Γ to the zone-boundary point k = (1, 0, 0). The least direct gap lies at Γ. Here k is in the reciprocal axes of the conventional cell."]}, "run_times": {"relaxation_and_ground_state": ["The learned potential PET-MAD, first guess at the structure, which DFT may not use (17 atoms): 14 s on 4 vCPUs (AMD EPYC).", "Our DFT code, r²SCAN single point, 3 runs (17 atoms): from 11 s (3×3×3 k-mesh) to 18 s (192 k-points) on 4 vCPUs (Intel Xeon), summing to 45 s.", "Our DFT code, r²SCAN relaxation (17 atoms, 32 k-points, 6 steps): 19 s on 4 vCPUs (Intel Xeon).", "Our DFT code, r²SCAN single point with band energies, 2 runs (17 atoms, 32 k-points): 11 s (bands at 34 k-points) and 14 s (bands at 11 k-points) on 4 vCPUs (Intel Xeon).", "Our DFT code, r²SCAN+SOC single point with band energies (17 atoms, 3×3×3 k-mesh, bands at 8 k-points): 15 s on 16 vCPUs (Intel Xeon).", "Together these used 11 vCPU-minutes."]}}